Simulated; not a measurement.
{"formula": "CrMoF6", "space_group": "R-3", "property": "electric field gradients and quadrupole couplings", "method": {"name": "r²SCAN+U (U = 1 eV on Cr and 2.7 eV on Mo)", "program": "dft", "known_error": "In our tests on 74 crystals, none a known magnet or with a U, 83 quadrupole couplings lay typically 10% from the measured ones, but small ones can be far off, and in four salts with nearly degenerate d orbitals Fe's Mössbauer splittings were mostly 1.6 to 3 times too large."}, "notes": ["The gradients are for atoms at rest. Vzz is the tensor's principal value of largest size. A coupling is the size of eQVzz/h, for the isotope's tabulated quadrupole moment Q (Stone, IAEA, INDC(NDS)-0833, 2021).", "The gradients are those of the magnetic state, whose order, uneven filling of the orbitals or slight distortion can give a site a gradient or an asymmetry that the structure's symmetry forbids. Where it makes a site's atoms differ, the largest is given. An NQR line leaves out the hyperfine field of that order, which would split it.", "The remaining notes are on the crystal's structure and ground state.", "The gap in r²SCAN+U may be too narrow, but a U on Mo or W can also open a gap in a crystal that is really a metal.", "r²SCAN+U can choose the wrong magnetic order, or give one to a crystal that really has none."], "values": {"sites": {"Cr": {"Vzz_1e21_V_per_m2": -0.34, "asymmetry": 0.0, "Vzz_axis": "along c", "isotope": "53Cr", "quadrupole_coupling_size_MHz": 1.22, "highest_NQR_line_MHz": 0.608}, "Mo": {"Vzz_1e21_V_per_m2": -0.79, "asymmetry": 0.0, "isotope": "95Mo", "quadrupole_coupling_size_MHz": 0.421, "highest_NQR_line_MHz": 0.126}, "F": {"Vzz_1e21_V_per_m2": 12.0, "asymmetry": 0.29}}}, "structure": {"cell": {"a": 5.067, "c": 13.883}, "sites": [["Cr", "3a", 0, 0, 0], ["Mo", "3b", 0, 0, 0.5], ["F", "18f", 0.0156, 0.3725, 0.7467]], "relaxed_in": "r²SCAN+U (U = 1 eV on Cr and 2.7 eV on Mo)", "starting_structure": "a calculated one from the Materials Project"}, "ground_state": {"method": "r²SCAN+U", "program": "dft", "energy_above_hull_meV_per_atom": 0, "magnetic_order": "ferrimagnetic"}, "notes_on_the_results": {"notes": ["By Löwdin's projections, Cr's d orbitals hold 4.02 electrons, and dxy + dx²−y² − (dxz + dyz)/2 − dz² is 0.00, with z along the axis of Vzz. These counts move charge from anions to cations, so they compare only between sites with like neighbours, and to about 0.03 electron. A positive imbalance makes Vzz more positive, but uneven p orbitals, which aren't counted, often outweigh it.", "The remaining notes are on the crystal's structure and ground state.", "The crystal's relaxation began in space group P-1 with 8 atoms in the primitive cell, and ended within 0.03 Å of the higher symmetry of space group R-3."]}, "run_times": {"this_property": ["r²SCAN+U single point with electric field gradients (8 atoms, 448 k-points, spin-polarised): 21 s on 16 vCPUs (AMD EPYC).", "r²SCAN+U single point (8 atoms, 448 k-points, spin-polarised): 19 s on 16 vCPUs (AMD EPYC).", "Together these used 11 vCPU-minutes."]}}